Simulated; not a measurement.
{"formula": "SrAgSCl", "space_group": "R-3m", "property": "orbital make-up of the electronic states", "method": {"name": "r²SCAN+rVV10, with Löwdin's projections of the states", "program": "our DFT code", "known_error": "In our tests on 61 crystals, our DFT code and VASP agreed within 0.05 eV on a centre and 1 point on a share nine times in ten, but another choice of orbitals often changes a share by 10 to 60% of itself, and typically moves a centre by 0.1 eV, or by 0.3 for an early metal's d and 0.7 for a metal's p."}, "notes": ["Our DFT code projects the states on free atoms' orbitals, made orthogonal by Löwdin's method, and our own script averages over energy, so counts and shares are approximate.", "A shell's centre is the mean energy of the middle 80% of its filled states, over all its element's atoms, and its marks are the means around their 10% and 90% points. Its count includes its share of the bonds, so a formally empty shell has one too.", "Energies are from the valence-band top, and states are counted down to −12 eV, or −17 for S 3p and Cl 3p. A shell may have gaps between its marks, so its centre is a mean and needn't be a level. Weight in a distant band can pull a mark far out, and the centre too.", "The shares of the highest filled and the lowest empty state are means over any states that are degenerate with them. Those within 0.3 eV can differ, since a flatter band nearby can outweigh that state.", "The empty d shell of Sr is projected on for the shares, and not for the counts.", "The d shell of Sr is wide enough to take in part of the neighbours' states, so its weight in the filled states can be too high.", "The remaining notes are on the crystal's structure and ground state.", "r²SCAN+rVV10 puts Cu's and Ag's filled d levels too high, so such a compound's gap is typically 0.6 to 1.1 eV too narrow, and can close."], "caution": "Some of these results are doubtful; see the notes after them.", "values": {"filled_shells": {"Ag 4d": {"electrons_per_atom": 9.9, "centre_eV": -2.98, "lower_mark_eV": -4.1, "upper_mark_eV": -1.1}, "S 3p": {"electrons_per_atom": 5.2, "centre_eV": -2.22, "lower_mark_eV": -4.2, "upper_mark_eV": -0.3}, "Cl 3p": {"electrons_per_atom": 5.8, "centre_eV": -3.02, "lower_mark_eV": -3.7, "upper_mark_eV": -2.4}}, "shares_within_0.3_eV_of_the_valence_band_top_percent": {"S 3p": 59, "Ag 4d": 31, "Sr 4d": 5, "Cl 3p": 2, "the rest": 3}, "shares_within_0.3_eV_of_the_conduction_band_bottom_percent": {"S 3p": 16, "Cl 3p": 3, "Sr 4d": 2, "the rest": 80}, "shares_of_the_highest_filled_state_percent": {"S 3p": 64, "Ag 4d": 26, "Sr 4d": 6, "Cl 3p": 3, "the rest": 1}, "shares_of_the_lowest_empty_state_percent": {"S 3p": 13, "Cl 3p": 1, "the rest": 86}}, "structure": {"cell": {"a": 4.325, "c": 36.793}, "sites": [["Ag", "6c", 0, 0, 0.1895], ["Sr", "6c", 0, 0, 0.4061], ["S", "6c", 0, 0, 0.1177], ["Cl", "6c", 0, 0, 0.2989]], "relaxed_in": "r²SCAN+rVV10", "starting_structure": "a calculated one from the Alexandria database"}, "ground_state": {"method": "r²SCAN+rVV10", "program": "our DFT code", "energy_above_hull_meV_per_atom": 43, "magnetic_order": "none"}, "notes_on_the_results": {"notes": ["The rest of the states lies in shells that aren't named, such as most elements' outer s, or in no orbital, as between the atoms. At the conduction-band bottom it is so large that the named shells are a poor description. Most metals' empty p shells aren't projected on, so their neighbours' counts and shares take in part of that weight."]}, "run_times": {"this_property": ["Our DFT code, r²SCAN+rVV10 single point with density of states, 2 runs (8 atoms, 7×7×7 k-mesh, 15×15×15 k-mesh for the density of states): 22 to 26 s each on 16 vCPUs (Intel Xeon).", "Of these, the runs added for the analysis of the shells (methods run: r²SCAN+rVV10) used 5.9 vCPU-minutes.", "Of these, the runs added for the analysis of the band edges (methods run: r²SCAN+rVV10) used 6.9 vCPU-minutes.", "A calculation may also rest on runs that weren't added for it."]}}